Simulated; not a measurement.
{"material": "amorphous B₅₃P₂₆Si₂₁ oxide", "nominal_atomic_percent": {"B": 18.5, "O": 65.1, "P": 9.08, "Si": 7.33}, "how_its_cells_were_made": "The learned potential PET-MAD-S 1.6 cooled 6 melts of about 102 atoms (starting temperature 3300 to 4100 K) at 91 to 110 K/ps, with its pressure corrected to DFT's, to 45% of their starting temperature, and then to 300 K in a few ps. VASP, in r²SCAN+rVV10 without spin, then relaxed each glass's atoms and volume at 0 K. Springs kept the hot anions from pairing. So fast a quench leaves more disorder than a real glass has, and the composition may really crystallise or unmix.", "cell": "Number 2 of 6. One cell's values scatter about the glass's.", "atoms_in_the_cell": {"B": 19, "O": 67, "P": 9, "Si": 8}, "structure": {"method": "A learned potential's quench, last relaxed in r²SCAN+rVV10 by our DFT code.", "cubic_cell_side_angstrom": 11.276, "positions_angstrom": {"B": [[3.66, 0.18, 6.64], [11.15, 2.21, 4.63], [2.91, 7.92, 7.32], [3.31, 7.46, 3.43], [1.45, 9.81, 0.15], [1.16, 0.96, 10.96], [9.53, 3.36, 6.23], [10.63, 9.21, 1.0], [2.33, 8.91, 5.09], [3.59, 5.01, 3.71], [3.99, 10.11, 11.2], [1.72, 4.79, 10.29], [1.49, 5.47, 1.38], [11.09, 5.99, 3.11], [9.18, 2.69, 8.54], [5.93, 10.6, 6.68], [3.32, 3.72, 1.95], [6.39, 6.26, 5.06], [2.85, 2.65, 11.19]], "O": [[4.81, 11.18, 6.01], [4.09, 3.92, 3.06], [8.99, 0.67, 11.17], [5.46, 9.58, 7.7], [1.88, 10.02, 4.46], [1.76, 7.11, 7.54], [3.51, 11.1, 8.02], [0.84, 10.92, 10.91], [5.93, 8.07, 1.27], [0.41, 0.92, 4.5], [6.76, 9.77, 5.68], [3.7, 2.89, 0.96], [10.45, 4.73, 2.5], [0.82, 6.35, 2.16], [6.05, 7.57, 4.74], [10.08, 6.94, 3.37], [8.58, 7.02, 6.24], [8.17, 3.74, 2.97], [1.1, 5.07, 9.12], [0.15, 1.88, 11.04], [9.09, 10.67, 6.61], [0.42, 10.59, 6.59], [5.87, 9.66, 3.38], [9.47, 2.92, 1.13], [4.09, 7.17, 6.84], [2.66, 8.99, 6.4], [6.76, 0.25, 7.33], [7.32, 5.24, 9.76], [3.89, 6.24, 3.21], [9.96, 9.47, 11.1], [7.46, 9.71, 0.26], [10.37, 9.14, 4.85], [0.7, 8.96, 0.9], [6.68, 3.09, 4.94], [6.23, 6.89, 8.08], [2.36, 3.59, 10.37], [2.77, 9.57, 11.24], [7.17, 5.55, 4.2], [8.37, 10.32, 9.15], [2.09, 4.37, 1.96], [1.13, 4.66, 6.59], [8.62, 7.22, 8.76], [0.39, 5.63, 4.45], [8.97, 4.23, 5.27], [1.56, 5.68, 0.03], [4.69, 10.2, 10.01], [9.44, 3.03, 9.84], [8.08, 8.68, 3.8], [9.19, 3.6, 7.53], [5.76, 5.6, 6.07], [8.34, 7.35, 0.95], [3.68, 8.48, 2.59], [4.69, 10.38, 1.08], [4.44, 5.02, 8.19], [8.93, 1.39, 8.28], [3.33, 8.61, 8.63], [2.8, 4.88, 4.85], [10.25, 2.39, 3.43], [2.59, 0.76, 6.05], [2.47, 7.69, 4.45], [1.02, 3.19, 4.54], [6.74, 7.72, 10.26], [10.03, 9.32, 2.22], [10.43, 2.44, 5.87], [10.55, 6.12, 7.62], [10.27, 8.52, 7.45], [2.46, 1.34, 11.02]], "P": [[6.73, 8.94, 4.45], [7.65, 4.06, 4.45], [1.3, 4.58, 5.06], [5.0, 6.08, 7.38], [9.66, 3.46, 2.55], [7.23, 6.59, 9.25], [4.23, 9.84, 8.56], [7.25, 8.15, 0.43], [9.46, 7.19, 7.4]], "Si": [[1.33, 11.26, 5.4], [8.72, 10.41, 10.71], [5.01, 9.17, 2.08], [9.82, 2.06, 11.07], [9.72, 8.46, 3.54], [10.36, 9.75, 6.34], [8.25, 0.02, 7.83], [0.89, 5.82, 7.74]]}}, "density": {"method": "The volume that VASP's r²SCAN+rVV10 gave after the learned potential's quench.", "known_error": "It was 4% from the measured density (root mean square) in 45 oxide glasses and dense films.", "g_per_cm3": 2.06}, "thermal_conductivity": {"method": "Calculated by the harmonic theory of Allen and Feldman, in r²SCAN+rVV10 without spin, by our plane-wave PAW DFT code. That relaxed the cell's atoms again at its volume, to 0.003 eV/Å, and found its force constants by perturbation theory, at 500 eV and Γ. They were interpolated to 4×4×4 wavevectors, with the long-ranged forces of the Born charges. A mode's diffusivity sums its couplings to the others by the heat flux, and we gave that sum's delta function a Gaussian's standard deviation of 1.7 meV, which is four spacings of the lower half of the modes. The modes have Bose–Einstein statistics, and the structure is frozen at every temperature. Anharmonicity, the long free paths of sound waves, any electrons' heat and a film's interfaces are left out.", "known_error": "It usually reads low, and it failed its check on films. For about 55 bulk oxide glasses at room temperature, it gave a median 0.8 of the measured value, and 0.65 to 1.1 for eight in ten. About a quarter of those were measured as diffusivities, which we multiplied by our own heat capacities. For 19 oxide and nitride films the median was 0.8 too, but that range was 0.5 to 1.6, and it predicted the changes between one laboratory's films no better than assuming none. In–Zn and In–Ga–Zn oxides read 0.45 to 0.75, and no oxide of Hf or Zr could be checked. Other temperatures are nearly unchecked, and the cold values can be much lower still, as Si₃N₄'s was at 100 K.", "at_300_k_w_per_m_k": 0.64, "along_x_y_and_z_at_300_k_w_per_m_k": [0.575, 0.521, 0.823], "by_temperature_w_per_m_k": {"100 K": 0.314, "150 K": 0.429, "200 K": 0.517, "250 K": 0.585, "300 K": 0.64, "400 K": 0.722, "500 K": 0.779, "600 K": 0.82}}, "dielectric_response": {"method": "Perturbation theory in r²SCAN+rVV10 by our DFT code, on a shifted 2×2×2 mesh, with the ions' part from the harmonic modes at Γ. One soft mode can dominate that part in a cell.", "known_error": "These weren't themselves checked against measurements. In 356 oxide cells both constants were a median 2% above those of a method in VASP, whose static constant erred by about 25% against measured oxides. That one was 1.6 to 1.8 times too high for five of nine films with much La or Zr, and only 0.4 to 0.6 of the four highest measured constants, those of Nb₂O₅, SrTa₂O₆, LaLuO₃ and a bismuth borate.", "electronic_dielectric_constant": 2.13, "static_dielectric_constant": 3.81, "mean_born_charges_e": {"B": 2.31, "O": -1.52, "P": 3.43, "Si": 3.36}}, "run_times": ["r²SCAN+rVV10 relaxation, perturbation theory with a field and Allen–Feldman sums in our DFT code (103 atoms): 443 s on 16 vCPUs (AMD EPYC)."]}